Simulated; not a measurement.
{"formula": "Fe3PdN", "space_group": "Pm-3m", "property": "magnetocrystalline anisotropy and orbital moments", "method": {"name": "r²SCAN with spin–orbit coupling, by second variation with a local stand-in for r²SCAN's exchange–correlation kernel in the spins' response", "program": "dft", "known_error": "We haven't tested its orbital moments against measurements."}, "notes": ["Orbital moments are means over a site's atoms, within atomic spheres, in second variation, and positive where parallel to the atom's spin.", "The finest k-mesh has 686 points, with 44 empty bands and a smearing of 0.1 eV.", "The remaining notes are on the crystal's structure and ground state.", "r²SCAN can give a metal moments that are too large, or that the real one lacks, and can choose the wrong order."], "values": {"anisotropy_constant_MJ_per_m3": null, "spin_magnetisation_T": 1.8, "orbital_moments_μB": {"spins along a": {"Fe": 0.052, "Pd": 0.043, "N": 0.002}}}, "structure": {"cell": {"a": 3.846}, "sites": [["Fe", "3c", 0, 0.5, 0.5], ["Pd", "1a", 0, 0, 0], ["N", "1b", 0.5, 0.5, 0.5]], "relaxed_in": "r²SCAN", "starting_structure": "a calculated one from the Materials Project"}, "ground_state": {"method": "r²SCAN", "program": "dft", "energy_above_hull_meV_per_atom": 0, "magnetic_order": "ferromagnetic"}, "notes_on_the_results": {"notes": ["Spin–orbit coupling is added to the collinear state by second variation. In r²SCAN the spin moments within atomic spheres are Fe 2.69, Pd 0.37, N 0.04 μB.", "The crystal and its order are cubic, so to second order in the coupling no direction is favoured. The fourth-order constant that is left isn't calculated. In a metal it is usually some hundredths of a MJ/m³, but can be much more where an atom has a large orbital moment."]}, "run_times": {"this_property": ["r²SCAN single point with force-theorem magnetic anisotropy (5 atoms, 686 k-points, spin-polarised): 27 s on 4 vCPUs (Intel Xeon)."]}}